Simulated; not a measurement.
{"formula": "Li2PuBr6", "space_group": "P-31c", "property": "band gap", "method": {"name": "HSE06, without phonons or spin–orbit coupling", "program": "dft", "known_error": "We have no test on such magnets, and in our tests on four magnetic dioxides of actinides HSE06 missed the measured gap by 0.3 eV on average."}, "notes": ["The least direct gap is taken within one spin.", "HSE06's band edges were sought on its k-mesh, at points where the ground state's bands lie at or near their edges, and where its own levels pointed to a narrower gap. So a place that symmetry doesn't fix is usually taken from those bands, and is only rough.", "Spin–orbit coupling, which is left out, splits a partly filled f shell, and may change this gap markedly.", "Coordinates of k are in the reciprocal axes of the conventional cell.", "The remaining notes are on the crystal's structure and ground state.", "A partly filled 5f shell has several states in r²SCAN, and a calculation can end in one that is up to 0.1 eV per atom above the lowest, with another gap and another ranking of the magnetic orders.", "r²SCAN puts the filled 5f levels of plutonium too high and the empty ones too low, so the real gap may be much wider than r²SCAN's, as it was by 1.5 to 2 eV in our tests of three dioxides.", "r²SCAN+rVV10 can choose the wrong magnetic order, or give one to a crystal that really has none."], "caution": "The crystal's structure or ground state is in some doubt; see the notes after the results.", "structure": {"cell": {"a": 6.823, "c": 12.508}, "sites": [["Li", "2a", 0, 0, 0.25], ["Li", "2c", "1/3", "2/3", 0.25], ["Pu", "2d", "2/3", "1/3", 0.25], ["Br", "12i", -0.0024, 0.3306, 0.6273]], "relaxed_in": "r²SCAN+rVV10", "starting_structure": "a guess, made by putting other elements into another crystal's structure, and relaxing or resizing it with learned potentials"}, "values": {"band_gap_eV": 2.2, "gap_type": "indirect", "valence_top_at": "Γ", "conduction_bottom_at": "near k = (0.45, −0.22, 0.27)", "least_direct_gap_eV": 2.26, "least_direct_gap_at": "Γ", "band_gap_with_spin_orbit_eV": null}, "ground_state": {"method": "r²SCAN+rVV10", "program": "dft", "energy_above_hull_meV_per_atom": 0, "band_gap_eV": 0.89, "band_gap_with_spin_orbit_eV": 0.78, "magnetic_order": "ferromagnetic", "kind_of_order_is_decided_in_this_method": false}, "notes_on_the_results": {"notes": ["Both edges belong to the majority spin.", "HSE06 with spin–orbit coupling isn't set up here for magnets. The change that the coupling makes in r²SCAN+rVV10 would leave a gap of 2.09 eV, but what it does to this partly filled shell there needn't hold in HSE06.", "The remaining notes are on the crystal's structure and ground state.", "The ground state's moments on plutonium are the spins alone, without the orbital moments that spin–orbit coupling brings. The real moments on plutonium, and their order, may be quite different, or they may vanish.", "The magnetic order is undecided, since the lowest states are too close to rank with confidence.", "The gap depends on the order: in r²SCAN+rVV10 and on the same k-points, another state, with opposed spins and no net moment, has a gap that is 0.05 eV wider.", "A distortion to a lower symmetry strains the crystal by up to 1.2% and shifts atoms by up to 0.02 Å, which is averaged out in the structure that is given."]}, "run_times": {"this_property": ["HSE06 single point with band energies (18 atoms, 18 k-points, bands at 5 k-points, spin-polarised): 7.7 min on 16 vCPUs (AMD EPYC).", "HSE06 single point with band energies (18 atoms, 18 k-points, bands at 5 k-points, spin-polarised): 12 min on 32 vCPUs (Intel Xeon).", "PBEsol+U single point, with its SCF unconverged (18 atoms, 9 k-points, spin-polarised): 82 s on 4 vCPUs (Intel Xeon).", "PBEsol+U single point, 2 runs (18 atoms, 9 k-points, spin-polarised): 27 to 41 s each on 4 vCPUs (Intel Xeon).", "PBEsol+U search for the lowest filling of the orbitals (18 atoms, 9 k-points, spin-polarised, light settings): 4.4 min on 4 vCPUs (Intel Xeon).", "Together these used 8.8 vCPU-hours."]}}